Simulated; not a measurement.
{"formula": "Ta2Mo9", "space_group": "C2/m", "property": "optical response and colour of a metal", "method": {"name": "r²SCAN", "program": "dft", "known_error": "In our tests on 21 metals, its reflectance near 633 nm missed the measured one by 4 percentage points in the median, but by 19 to 28 in copper, TiN and AuAl₂, and in an earlier test by 38 in VN."}, "notes": ["The spectrum is that of independent particles, without local fields or spin–orbit coupling. The free electrons' damping isn't calculated, but taken as 0.1 eV. The transitions between bands are smeared by 0.1 eV, and their lifetimes, which would smooth peaks and dips, are left out.", "A reflectance is a flat surface's at normal incidence, and the colour is that of its mirror reflection in daylight. They and ε are means over polarisations. The film is free-standing and has that mean ε, and the sunlight is AM1.5G. The sphere is far smaller than the wavelength, and a value for a range is a mean over photon energy.", "The lowest plasmon is taken as the first energy at which ε₁ rises through zero with an ε₂ under 2, or under 5 if that zero is sharp. The strongest peak of energy loss can lie far higher. Over 8 eV ε₁ often grazes zero, so the plasmon can be many eV wide, and another zero could have counted. Its energy hasn't been tested against measurement."], "values": {"unscreened_plasma_energy_of_free_electrons_eV": 6.6, "least_unscreened_plasma_energy_over_polarisations_eV": 6.39, "polarisation_of_plasmon_and_onset": "none, as they are those of the mean ε", "lowest_plasmon_eV": 11.03, "interband_onset_eV": null, "reflectance_percent": {"450 nm": 58, "550 nm": 58, "633 nm": 61, "650 nm": 61}, "permittivity_at_633_nm": {"ε1": -1.4, "ε2": 30}, "interband_ε2": {"0.5 eV": 64, "0.75 eV": 34, "1 eV": 31, "1.25 eV": 32, "1.5 eV": 33, "2 eV": 29, "3 eV": 24, "5 eV": 20}, "plasmonic_quality_−ε1/ε2_at_633_nm": 0.05, "colour_CIELAB": {"L*": 81, "a*": 1, "b*": 1, "C*": 1}, "sunlight_absorbed_by_an_opaque_piece_percent": 34, "daylight_through_a_10_nm_film_percent": 15, "width_of_hyperbolic_range_eV": 0.0, "absorption_of_a_small_sphere_in_water_um2_per_um3": {"400 to 700 nm": 9.7, "700 to 1350 nm": 4.0}, "mean_interband_ε2_from_800_to_2500_nm": 35}, "structure": {"cell": {"a": 16.2, "b": 3.173, "c": 7.097, "beta": 105.18}, "sites": [["Ta", "4i", 0.0909, 0, 0.4552], ["Mo", "2a", 0, 0, 0], ["Mo", "4i", 0.1815, 0, 0.9098], ["Mo", "4i", 0.2708, 0, 0.3609], ["Mo", "4i", 0.3619, 0, 0.8205], ["Mo", "4i", 0.4535, 0, 0.2658]], "relaxed_in": "r²SCAN", "starting_structure": "a guess, made by putting other elements into another crystal's structure, and relaxing or resizing it with learned potentials"}, "ground_state": {"method": "r²SCAN", "program": "dft", "energy_above_hull_meV_per_atom": 1, "magnetic_order": "none"}, "notes_on_the_results": {"notes": ["The free electrons' plasma energy is 6.60 eV (6.7 along b, 6.7 at 36° from c and 6.4 at 51° from a). The mean ε₁ first rises through zero at 2.16 eV, but with an ε₂ of 28 that is too damped to count as a plasmon. The lowest zero that is sharp, or has little loss, is the plasmon at 11.03 eV.", "The mean ε₂ of the transitions between bands is already over 1 at 0.3 eV, the lowest energy that is looked at, so no onset is given. A clear window, in which it stays under 1 just above the plasmon, is looked for only where the plasmon lies under 5 eV.", "The absorption of a small sphere of it in water has no strong, clear peak between 0.5 and 5 eV, but rises to 24 μm² per μm³ by 5 eV. The sphere's plasmon needs ε₁ near −3.5 and a small ε₂.", "From 2.00 eV to 2.22 eV, ε₁ is negative for one polarisation and positive for another, and that is the widest of several such stretches. But to count as hyperbolic it has to be larger in size than ε₂ in both, and no such range is 0.05 eV wide. Within that stretch it comes nearest at 2.13 eV, where ε is −0.72 + 28i along b and 0.72 + 29i at 28° from a."]}, "run_times": {"this_property": ["r²SCAN single point with independent-particle optics (11 atoms, 405 k-points, 187 bands, k·p interpolation between the k-points): 82 s on 16 vCPUs (AMD EPYC)."]}}